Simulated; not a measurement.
{"material": "amorphous Ti₅₃Si₄₇ oxide", "family": "optical oxide films and glasses", "design": {"base": "Ti", "second": "Si", "second_percent": 47, "third": null, "third_percent": 0, "fourth": null, "fourth_percent": 0}, "nominal_atomic_percent": {"O": 66.67, "Si": 15.67, "Ti": 17.67}, "method": "One cell of this glass, which learned potentials quenched from the melt and DFT then relaxed. One cell's values scatter about the glass's. Springs kept the hot anions from pairing. So fast a quench leaves more disorder than a real glass has, and the composition may really crystallise or unmix. VASP then calculated the cells in r²SCAN+rVV10 at one k-point, without spin. A cell counts as relaxed if no force is over 0.15 eV/Å. A learned potential proposes how the ions follow a strain or a field, and directions in which it slides are pinned. That can leave one cell's modulus a fifth too high. The moduli are Voigt's averages, an upper bound. Neighbours are counted within 1.32 times the cation's usual distance to its three nearest anions, and their means are over the cations. The mean bond length averages each kind of bond's median. The formation energy is from the elements' crystals and molecules, whose runs had their own cutoff and k-meshes, with no correction. The electrons' responses are plain r²SCAN's. The spectrum is of independent electrons on a finer mesh, with the empty bands raised by HSE06's shift. Tauc's line is fitted where α is 30,000 to 200,000 per cm, and no gap is given where it ends well below the cells' lowest transitions. The index is at 633 nm, from ε∞ in a finite field, with that spectrum's dispersion.", "check_against_measurements": {"summary": "Against measurements on dense films and bulk glasses of oxides and oxynitrides, this method's mean error, and its root-mean-square error in a change, were: density 1% low and 5% (45 cases); Young's modulus 18% low and 21% (29 cases); index 1% high and 3% (34 cases); dielectric constant κ 3% low and 37% (76 cases); Tauc gap 13% low and 23% (31 cases, and 1 with no value). Over amorphous materials of all sorts, they were 1% high and 2% for 50 bond lengths, and 1% high and 13% for 53 coordination numbers. No formation energy or thermal conductivity was compared.", "properties": {"density": {"bar": "met", "least_change_taken_as_resolved": "12%"}, "Young's modulus": {"bar": "missed, with an error in a change of 21% (23% among films), against a bar of 11% and 64% for predicting no change", "least_change_taken_as_resolved": "26%"}, "refractive index": {"bar": "missed, with an error in a change of 4.1% among films, against a bar of 3.5% and 19% for predicting no change", "least_change_taken_as_resolved": "7%"}, "dielectric constant κ": {"bar": "missed, with an error in a change of 37% (45% among films), against a bar of 15% and 90% for predicting no change", "least_change_taken_as_resolved": "57%"}, "Tauc gap": {"bar": "missed, with an error in a change of 23%, against a bar of 9% and 39% for predicting no change", "least_change_taken_as_resolved": "26%"}, "mean bond length": {"bar": "missed, with an error in a change of 2.7% among films, against a bar of 2% and 22% for predicting no change", "least_change_taken_as_resolved": "4%"}, "mean coordination number": {"bar": "missed, with an error in a change of 13% (15% among films), against a bar of 10% and 69% for predicting no change", "least_change_taken_as_resolved": "17%"}}}, "atoms_in_the_cell": {"O": 68, "Si": 16, "Ti": 18}, "density_g_per_cm3": 2.85, "youngs_modulus_gpa": 62.023, "mean_coordination": 4.412, "mean_bond_length_angstrom": 1.743, "formation_energy_ev_per_atom": -3.115, "static_dielectric_constant": 9.367, "refractive_index": 1.847, "tauc_gap_ev": 4.579, "bulk_modulus_gpa": 48.218, "shear_modulus_gpa": 24.122, "electronic_dielectric_constant": 3.285, "hse06_gap_between_levels_at_gamma_ev": 4.34, "failures": [], "structure_from_the_learned_potential": {"cubic_cell_side_angstrom": 11.146, "positions_angstrom": {"O": [[5.678, 6.896, 7.845], [8.534, 2.786, 5.095], [11.013, 1.751, 10.943], [2.629, 9.21, 3.738], [2.595, 2.17, 4.027], [2.089, 1.232, 1.102], [1.116, 8.52, 1.593], [7.4, 1.28, 7.729], [2.559, 1.95, 6.686], [1.785, 7.398, 6.504], [6.104, 10.009, 8.128], [11.072, 6.592, 11.057], [7.281, 2.197, 1.198], [0.264, 10.068, 5.312], [8.368, 6.106, 6.758], [3.83, 0.156, 5.263], [5.248, 6.848, 0.445], [6.156, 6.848, 3.106], [4.339, 4.911, 9.949], [9.151, 0.686, 3.751], [5.47, 9.4, 4.047], [4.656, 8.517, 9.578], [9.489, 10.788, 6.89], [7.458, 7.953, 10.3], [8.407, 10.553, 9.599], [11.121, 0.205, 2.065], [0.309, 6.077, 7.828], [2.508, 6.686, 0.068], [6.484, 4.658, 5.361], [10.452, 2.975, 3.327], [0.355, 5.33, 2.29], [8.042, 8.581, 7.599], [4.623, 7.431, 5.194], [9.892, 7.905, 5.698], [0.545, 7.692, 4.071], [1.701, 2.169, 9.133], [8.84, 5.184, 3.816], [7.326, 7.964, 5.162], [9.791, 9.379, 3.332], [4.95, 2.425, 10.775], [6.229, 10.867, 0.067], [4.244, 4.641, 3.944], [4.761, 2.638, 5.519], [8.207, 2.576, 9.882], [8.472, 6.365, 1.16], [0.848, 0.191, 7.55], [10.327, 4.863, 6.048], [3.283, 0.212, 8.605], [10.854, 1.505, 5.553], [9.822, 8.748, 11.008], [7.148, 8.826, 1.557], [1.564, 5.111, 4.901], [1.033, 8.321, 9.159], [6.049, 3.405, 8.616], [9.245, 3.882, 0.882], [2.627, 4.019, 1.846], [4.641, 1.489, 2.224], [0.86, 10.449, 10.874], [8.737, 10.888, 1.32], [4.126, 5.074, 6.495], [1.106, 4.088, 10.753], [8.378, 3.74, 7.485], [2.984, 6.701, 8.519], [2.686, 6.753, 2.816], [10.623, 3.509, 8.842], [9.085, 5.849, 9.349], [3.794, 9.059, 6.898], [6.732, 4.367, 11.007]], "Si": [[9.684, 10.85, 2.605], [1.774, 8.076, 2.971], [8.375, 7.628, 6.323], [10.923, 0.096, 6.351], [5.959, 7.859, 4.321], [7.514, 2.727, 8.405], [2.092, 1.128, 7.993], [5.475, 3.809, 10.082], [1.474, 7.197, 8.113], [9.773, 2.009, 4.444], [10.643, 8.858, 4.589], [0.479, 2.858, 9.918], [7.939, 3.284, 0.177], [4.948, 4.234, 5.352], [3.437, 1.723, 5.358], [0.661, 0.612, 0.651]], "Ti": [[3.016, 2.23, 2.249], [2.602, 5.052, 3.387], [0.492, 8.665, 10.956], [7.992, 10.716, 7.942], [5.775, 1.312, 0.803], [9.808, 4.892, 7.994], [4.296, 9.89, 8.405], [1.224, 5.504, 0.638], [8.288, 4.54, 5.47], [6.761, 7.127, 1.412], [4.095, 6.803, 6.919], [7.793, 9.899, 0.173], [4.03, 6.671, 10.309], [0.437, 6.155, 5.76], [9.226, 6.938, 10.789], [6.518, 8.208, 8.779], [3.913, 9.526, 4.973], [9.881, 4.494, 2.506]]}}, "structure_relaxed_by_dft": {"cubic_cell_side_angstrom": 11.181, "positions_angstrom": {"O": [[5.794, 6.88, 7.906], [8.626, 2.791, 5.137], [11.03, 1.785, 11.025], [2.635, 9.189, 3.77], [2.605, 2.117, 4.094], [2.066, 1.211, 1.15], [1.14, 8.551, 1.575], [7.473, 1.29, 7.759], [2.623, 1.963, 6.767], [1.55, 7.607, 6.514], [6.149, 10.038, 8.093], [11.081, 6.616, 11.134], [7.254, 2.245, 1.175], [0.235, 10.08, 5.274], [8.396, 6.124, 6.754], [3.841, 0.119, 5.347], [5.245, 6.875, 0.393], [6.161, 6.868, 3.103], [4.374, 4.974, 9.873], [9.177, 0.666, 3.782], [5.451, 9.396, 4.079], [4.692, 8.559, 9.566], [9.564, 10.804, 6.94], [7.474, 8.043, 10.333], [8.413, 10.563, 9.628], [11.1, 0.165, 2.054], [0.361, 6.053, 7.868], [2.518, 6.685, 0.013], [6.545, 4.63, 5.345], [10.523, 2.919, 3.324], [0.37, 5.31, 2.305], [8.096, 8.603, 7.609], [4.659, 7.398, 5.238], [9.904, 7.911, 5.669], [0.52, 7.704, 4.024], [1.663, 2.117, 9.187], [8.932, 5.181, 3.832], [7.329, 7.989, 5.18], [9.768, 9.381, 3.314], [4.942, 2.501, 10.802], [6.203, 10.962, 0.022], [4.256, 4.661, 4.008], [4.805, 2.61, 5.525], [8.25, 2.615, 9.918], [8.426, 6.438, 1.128], [0.918, 0.139, 7.522], [10.371, 4.88, 6.104], [3.309, 0.182, 8.65], [10.92, 1.476, 5.568], [9.838, 8.789, 11.071], [7.059, 8.891, 1.534], [1.607, 5.22, 4.958], [1.002, 8.328, 9.229], [6.092, 3.398, 8.619], [9.238, 3.936, 0.907], [2.635, 3.982, 1.93], [4.646, 1.504, 2.243], [0.836, 10.508, 10.893], [8.679, 10.93, 1.35], [4.234, 5.037, 6.574], [1.135, 4.096, 10.82], [8.438, 3.771, 7.516], [2.986, 6.79, 8.436], [2.674, 6.749, 2.768], [10.658, 3.547, 8.926], [9.121, 5.94, 9.351], [3.827, 9.018, 6.918], [6.751, 4.415, 10.987]], "Si": [[9.663, 10.865, 2.61], [1.775, 8.084, 2.96], [8.398, 7.646, 6.324], [10.992, 0.057, 6.354], [5.966, 7.86, 4.337], [7.575, 2.747, 8.429], [2.115, 1.105, 8.038], [5.496, 3.853, 10.062], [1.441, 7.27, 8.114], [9.833, 1.981, 4.467], [10.653, 8.864, 4.556], [0.483, 2.869, 9.983], [7.946, 3.33, 0.169], [5.006, 4.209, 5.381], [3.467, 1.699, 5.42], [0.636, 0.615, 0.67]], "Ti": [[2.996, 2.203, 2.31], [2.621, 5.07, 3.428], [0.469, 8.73, 10.999], [8.046, 10.761, 7.959], [5.737, 1.369, 0.793], [9.877, 4.923, 8.04], [4.341, 9.918, 8.385], [1.208, 5.547, 0.64], [8.356, 4.547, 5.492], [6.733, 7.178, 1.402], [4.241, 6.769, 6.976], [7.737, 9.974, 0.17], [4.036, 6.715, 10.286], [0.412, 6.223, 5.788], [9.247, 6.991, 10.823], [6.586, 8.254, 8.794], [3.904, 9.531, 5.015], [9.952, 4.45, 2.537]]}}, "run_times": ["melt and quench on the learned potential PET-MAD-S 1.6 (with VASP's single points, to correct its pressure), 6 runs (102 atoms): 5,909 to 7,497 s each on 4 vCPUs (AMD EPYC).", "r²SCAN+rVV10 relaxation in VASP, 6 runs (102 atoms): 333 to 2,712 s each on 16 vCPUs (AMD EPYC, Intel Xeon).", "r²SCAN response to a field in VASP, 4 runs (102 atoms): 1,296 to 2,473 s each on 16 vCPUs (AMD EPYC, Intel Xeon).", "r²SCAN response to a field in VASP (again, by damped steps, as the Born charges had missed their sum rule) (102 atoms): 3,188 s on 16 vCPUs (AMD EPYC).", "r²SCAN+rVV10 force constants in VASP, 4 runs (102 atoms): 652 to 913 s each on 16 vCPUs (AMD EPYC, Intel Xeon).", "r²SCAN+rVV10 elastic constants in VASP, 6 runs (102 atoms): 857 to 2,068 s each on 16 vCPUs (AMD EPYC, Intel Xeon).", "HSE06 levels in VASP, 4 runs (102 atoms): 180 to 314 s each on 16 vCPUs (AMD EPYC, Intel Xeon).", "r²SCAN optical spectrum in VASP, 4 runs (102 atoms): 547 to 611 s each on 16 vCPUs (AMD EPYC, Intel Xeon)."]}